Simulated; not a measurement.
{"formula": "Cd(BH4)2", "space_group": "P4_2nm", "property": "electric field gradients and quadrupole couplings", "method": {"name": "r²SCAN", "program": "dft", "known_error": "In our tests on 74 crystals, 83 quadrupole couplings of various elements lay typically 10% from the measured ones, and within 25% four times in five, though small ones can be far off."}, "notes": ["The gradients are for atoms at rest. Vzz is the tensor's principal value of largest size. A coupling is the size of eQVzz/h, for the isotope's tabulated quadrupole moment Q (Stone, IAEA, INDC(NDS)-0833, 2021). A site's number counts its element's sites in the structure's order.", "Our tests had no ²H.", "The remaining notes are on the crystal's structure and ground state.", "The gap in r²SCAN is typically 20 to 30% too narrow, by our tests."], "values": {"sites": {"Cd": {"Vzz_1e21_V_per_m2": -1.62, "asymmetry": 0.48}, "B": {"Vzz_1e21_V_per_m2": 1.01, "asymmetry": 0.33, "Vzz_axis": "at 78° to the line to its nearest atom, an H", "isotope": "11B", "quadrupole_coupling_size_MHz": 0.988, "highest_NQR_line_MHz": 0.503}, "H1": {"Vzz_1e21_V_per_m2": 1.95, "asymmetry": 0.09, "isotope": "2H", "quadrupole_coupling_size_MHz": 0.134, "highest_NQR_line_MHz": 0.104}, "H2": {"Vzz_1e21_V_per_m2": 1.72, "asymmetry": 0.23, "isotope": "2H", "quadrupole_coupling_size_MHz": 0.119, "highest_NQR_line_MHz": 0.096}, "H3": {"Vzz_1e21_V_per_m2": 1.7, "asymmetry": 0.2, "isotope": "2H", "quadrupole_coupling_size_MHz": 0.117, "highest_NQR_line_MHz": 0.094}}}, "structure": {"cell": {"a": 6.014, "c": 5.771}, "sites": [["Cd", "2a", 0, 0, 0], ["B", "4c", 0.2291, 0.2291, 0.2683], ["H", "4c", 0.2042, 0.2042, 0.4733], ["H", "4c", 0.3669, 0.3669, 0.2016], ["H", "8d", 0.054, 0.3017, 0.1892]], "relaxed_in": "r²SCAN", "starting_structure": "a calculated one from the Materials Project"}, "ground_state": {"method": "r²SCAN", "program": "dft", "energy_above_hull_meV_per_atom": 34, "magnetic_order": "none"}, "notes_on_the_results": {"notes": ["By Löwdin's projections, B's p orbital along the axis of Vzz holds 0.96 electrons, and the two across it 0.97 each on average. These counts move charge from anions to cations, so they compare only between sites with like neighbours, and to about 0.03 electron. In our tests an imbalance of under 0.2 electron followed the gradient poorly."]}, "run_times": {"this_property": ["r²SCAN single point with electric field gradients (22 atoms, 180 k-points): 10 s on 4 vCPUs (AMD EPYC).", "r²SCAN single point (22 atoms, 180 k-points): 13 s on 4 vCPUs (AMD EPYC).", "Together these used 92 vCPU-seconds."]}}